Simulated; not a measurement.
{"formula": "SrCo2Al9", "space_group": "P6/mmm", "property": "dilute substitutional solute", "of": {"solute": "In"}, "method": {"name": "r²SCAN supercell, relaxed in a fixed cell and corrected for its strain", "program": "dft", "known_error": "In pure non-magnetic metals, plain r²SCAN missed 22 measured heats of solution by 0.13 eV on average and up to 0.5, 32 changes of volume by 0.6 Å³ and up to 3.8, with transition metals' the worst, and 18 bindings with a vacancy by 0.07 eV and up to 0.2, and all three heats at saturation were 0.3 to 0.7 eV too high; no compound was checked."}, "notes": ["One atom of In took the place of one of Al or Sr or Co in a supercell of 72 atoms that repeats every 11.1 Å, and the atoms were relaxed in the fixed cell. Each of four unlike sites was calculated.", "Only the kinds of vacancy beside the solute were calculated, and the host's commonest may be another.", "An element's sites are numbered in the order in which the structure lists them."], "structure": {"cell": {"a": 7.85, "c": 3.899}, "sites": [["Sr", "1a", 0, 0, 0], ["Co", "2c", "1/3", "2/3", 0], ["Al", "3f", 0.5, 0, 0], ["Al", "6m", 0.2152, 0.4304, 0.5]], "relaxed_in": "r²SCAN", "starting_structure": "a calculated one from the Materials Project"}, "values": {"replaces": "Al", "site": ["Al", "6m", 0.2152, 0.4304, 0.5], "heat_of_solution_from_its_element_eV": -0.01, "chemical_potential_of_the_replaced_atom_for_that_heat_from_its_element_eV": -0.35, "heat_of_solution_at_saturation_eV": 0.36, "change_of_volume_Å3_per_solute_atom": 4.9, "strongest_binding_with_a_neighbouring_vacancy_that_is_not_rare_at_that_chemical_potential_eV": 0.14, "that_vacancy_is_of": "Co"}, "ground_state": {"method": "r²SCAN", "program": "dft", "energy_above_hull_meV_per_atom": 0, "magnetic_order": "none"}, "notes_on_the_results": {"notes": ["Its heat of solution on Al2 is −0.01 eV, counted from tetragonal In (space group I4/mmm). That is for the growth of the host that favours the solute most, with a chemical potential, counted from the element at 0 K, of −0.35 eV for Al, in equilibrium with solid CoAl from the Materials Project and solid Sr₇Al₁₀ (structure by analogy). The heat would be 0.53 eV on Sr, 0.80 eV on Al1 and 3.42 eV on Co, in the growth that favours each. So those differences needn't be site preferences. The In prefers the site of Al2 to that of Sr by 2.01 eV where the host is grown poorest in Al, the site of Al2 to that of Sr by 0.20 eV where it is poorest in Sr, and the site of Al2 to that of Sr by 0.57 eV where it is poorest in Co. At saturation the heat on Al2 is 0.36 eV, with chemical potentials, counted from the elements at 0 K, of −0.09 eV for In and −0.06 eV for Al, in equilibrium with solid Co₂Al₅ from the Materials Project, solid Co₂Al₉ from the Materials Project and solid SrIn₂ from the Materials Project. The higher the heat at saturation, the less dissolves.", "With the In on Al2, relaxing moves the nearest atoms: 2 Co by 0.03 Å outwards; 8 Al by 0.04 Å outwards on average. The In ends 0.24 Å off the site, and as nearest neighbours has 2 Co at 2.72 Å and 8 Al at 2.88 to 2.99 Å. By the cell's stress and the host's bulk modulus, each atom of In would swell the crystal by 4.9 Å³, or 29% of a mean atom's volume. This state has no moments, and no run started with one on the solute.", "On Sr the In would change the volume by −3.8 Å³, and has 18 Al at 3.48 to 3.96 Å and 2 Sr at 3.77 Å. On Al1 it would change the volume by +9.2 Å³, and has 2 Co at 2.39 Å and 8 Al at 2.86 Å. On Co it would change the volume by +24.4 Å³, and has 9 Al at 2.46 to 2.76 Å.", "Its binding energy with a vacancy of Co at 2.53 Å is 0.14 eV, so they attract. There the In, which is on Al2, moves 0.12 Å away from the empty site. With other neighbours it is 0.13 eV for Al1 at 2.81 Å, 0.11 eV for Al2 at 2.93 Å and 0.07 eV for Al2 at 2.78 Å. Each is counted from the solute and the vacancy in cells of their own, with every cell corrected for its strain. A lone vacancy takes 1.50 eV on Co, 2.07 eV on Al2 and 2.28 eV on Al1, in the growth for which the heat of solution is given. A kind that takes over 0.3 eV more than the cheapest is rare, and its binding doesn't count.", "No site between the atoms was calculated. Each cell was relaxed again after the In, or a lone vacancy's neighbour, had been pushed 0.3 Å off its place, so that no symmetry could hold it. That gained no more than 0.02 eV. A lower form may still have been missed. Zero-point motion and the entropy of vibrations are left out."]}, "run_times": {"this_property": ["Choice of a supercell: 2 s on 16 vCPUs (AMD EPYC).", "r²SCAN single point (12 atoms, 1,050 k-points): 54 s on 16 vCPUs (AMD EPYC).", "r²SCAN single point, 24 runs: from 32 s (72 atoms, 3×3×3 k-mesh, spin-polarised) to 6.4 min (71 atoms, 175 k-points) on 16 vCPUs (AMD EPYC), summing to 50 min.", "r²SCAN relaxation in a fixed cell, 33 runs (3×3×3 k-mesh): from 22 s to 1.7 min (both of those: 72 atoms, 5 steps) on 16 vCPUs (AMD EPYC), summing to 35 min.", "Together these used 23 vCPU-hours.", "Its runs, timed or not, include those on the perfect crystal, but not any shared ones behind its elements' energies and its competing phases."]}}